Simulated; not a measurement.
{"formula": "Cs2NaAu3(CN)6", "space_group": "P6_3/mmc", "property": "dielectric response", "method": {"name": "r²SCAN perturbation theory, at 0 K", "program": "dft", "known_error": "In our tests against measurements, in r²SCAN, electronic permittivities under 5, in transition metals' compounds, were typically 10% off (4 crystals), and static ones under 20 were 4% off (85, mostly measured at room temperature)."}, "notes": ["The indices and the reflectance, at normal incidence, hold well below the gap and above the vibrations, and the polarisability is by Clausius and Mossotti's relation. A single permittivity is a mean over directions, and the single index and the reflectance follow from the mean electronic permittivity. The principal indices are listed lowest first, and the birefringence is their spread.", "Tensors have x along a and y in the plane of a and b, and a Born tensor is that of the atom at its site's listed position, with a row for each direction of the field.", "The listed frequencies are harmonic, at Γ and transverse, with each degenerate set given once. Stability away from Γ wasn't calculated.", "The values leave out spin–orbit coupling.", "The remaining notes are on the crystal's structure and ground state.", "The gap in r²SCAN is typically 20 to 30% too narrow, by our tests.", "With spin–orbit coupling a gap in r²SCAN is usually too narrow, so it needn't be nearer the real one than the gap without."], "caution": "Some of these results are doubtful; see the notes after them.", "values": {"static_permittivity": 5.32, "electronic_permittivity": 3.07, "ionic_permittivity": 2.25, "refractive_index": 1.75, "principal_refractive_indices": [1.724, 1.724, 1.807], "birefringence": 0.083, "reflectance_below_the_gap": 0.075, "electronic_polarisability_Å3_per_formula_unit": 37.8, "static_permittivity_tensor": [[5.38, 0, 0], [0, 5.38, 0], [0, 0, 5.19]], "electronic_permittivity_tensor": [[2.97, 0, 0], [0, 2.97, 0], [0, 0, 3.27]], "born_charges_e": [{"site": "Cs", "mean": 1.39, "tensor": [[1.33, 0, 0], [0, 1.33, 0], [0, 0, 1.52]]}, {"site": "Na", "mean": 1.3, "tensor": [[1.08, 0, 0], [0, 1.08, 0], [0, 0, 1.73]]}, {"site": "Au", "mean": 0.2, "tensor": [[0.22, 0, 0], [0, 0.74, 0], [0, 0, -0.34]]}, {"site": "C", "mean": 0.06, "tensor": [[-0.26, 0, 0], [0, -0.34, 0.07], [0, 0.02, 0.79]]}, {"site": "N", "mean": -0.84, "tensor": [[-0.59, 0, 0], [0, -0.53, -0.04], [0, 0, -1.41]]}], "infrared_active_frequencies_cm-1": [33, 43, 56, 95, 151, 156, 212, 228, 338, 433, 434, 449, 467, 2198, 2215], "permittivity_that_each_adds": [0.01, 0.29, 0.4, 1.0, 0.17, 0.08, 0.23, 0.04, 0.0, 0.02, 0.0, 0.0, 0.0, 0.01, 0.0], "other_optical_frequencies_cm-1": [11, 26, 26, 29, 34, 40, 42, 42, 44, 45, 45, 50, 54, 55, 57, 60, 75, 82, 84, 105, 113, 130, 140, 150, 165, 167, 204, 206, 220, 238, 308, 313, 315, 316, 325, 325, 340, 425, 429, 434, 436, 437, 438, 450, 453, 454, 463, 473, 473, 2191, 2191, 2207, 2215, 2224, 2225], "highest_polar_longitudinal_frequency_cm-1": 2215}, "structure": {"cell": {"a": 6.981, "c": 18.354}, "sites": [["Cs", "4f", "1/3", "2/3", 0.0594], ["Na", "2a", 0, 0, 0], ["Au", "6h", 0.8288, 0.6576, 0.25], ["C", "12k", 0.1685, 0.337, 0.6424], ["N", "12k", 0.1644, 0.3288, 0.5792]], "relaxed_in": "r²SCAN", "starting_structure": "a calculated one from the Materials Project"}, "ground_state": {"method": "r²SCAN", "program": "dft", "energy_above_hull_meV_per_atom": 104, "magnetic_order": "none"}, "notes_on_the_results": {"notes": ["Of the 2.25 that the ions add to the mean permittivity, 1.00 comes from the vibration at 95 cm⁻¹ (kinetic energy 63% N, 14% Na and 12% Cs), 0.40 from that at 56 cm⁻¹ (73% Cs and 19% Au) and 0.29 from that at 43 cm⁻¹ (54% Cs and 41% Au). The polar vibrations' mean frequency, weighted by what each adds and taken over inverse squares, is 74 cm⁻¹.", "The lowest optical vibration's kinetic energy is 62% Cs and 24% N, and the highest one's 58% C and 42% N.", "The lowest frequency is too near zero to tell whether the crystal would distort, since for such a vibration a real one under 20 cm⁻¹ can't be told from an imaginary one.", "The structure's symmetry forbids piezoelectricity.", "The remaining notes are on the crystal's structure and ground state.", "The ground state's band edges weren't searched for again with spin–orbit coupling, so its gap with that may be too wide."]}, "run_times": {"this_property": ["r²SCAN DFPT Γ-point phonons, permittivity and Born charges with their ground state (36 atoms, 32 k-points, further k-points of its own for the field's response): 3.2 min on 16 vCPUs (AMD EPYC)."]}}